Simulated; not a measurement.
{"material": "amorphous SiO₂/largely crystalline HfO₂ with an oxide layer of 50% Al and 50% Ce, at 10.9×10¹⁴ cations/cm²", "family": "thinner and thicker dipole layers between amorphous silica and largely crystalline hafnia", "design": {"dopant": "Al", "codopant": "Ce", "share": 50, "cations": 12}, "added_cations_1e14_per_cm2": {"Al": 5.44, "Ce": 5.44}, "method": "Learned potentials made this structure. NEP89 quenched the two films, and PET-MAD relaxed them, and then, with every mass set to 25 u, melted the middle of the stack at 5000 K, held it at 3200 K for 4.5 ps, cooled it to 1400 K in 9 ps and then to 100 K, and relaxed it. r²SCAN at 500 eV (PAW, Γ point, dipole correction) then relaxed it for up to 12 steps, towards 0.12 eV/Å. Atoms tagged 0 stayed where the potentials put them, and those tagged 2 moved as one body. The undoped stacks' and crystalline oxides' values were calculated beforehand in the DFT code, with the same PAW files. A threshold shift is the vacuum step of a blank, which is the same stack with a layer of HfO₂, less this stack's. The blank's layer has as many cations as this one. What HSE06 adds to the blank is taken from a blank with eight. No cell was tested for whether bonds still join the silica to the hafnia.", "check_against_measurements": "At this dose the method failed its check. With La, Al and Y, mean shifts from the blank were 0.37 V off, where predicting no shift gives 0.29, though the three came out in the measured order. From the stack with no layer, which wasn't the check's zero, they were 0.20 V off. The measured values were interpolated or scaled from other doses, and the other elements and quantities are unchecked at this one. Measured with Al alone, in other stacks: +40 mV for each 10¹⁴/cm² (Suarez-Segovia et al., IEEE Electron Device Letters), and +0.12 V for 0.56 nm of its oxide (Zheng et al., IEEE Transactions on Electron Devices, 2022). No measured shift was compared for Ce.", "limits": "There is no silicon channel, gate metal or fixed charge, and the layer was put at the interface by hand. The potentials have no explicit long-range electrostatics. PET-MAD's energies favour large dipoles more than r²SCAN's do, so it probably exaggerates differences between layers. The slab's free faces can set its gap. The melt's height is fixed by an assumed volume for each oxide, which the added thickness mostly repeats.", "note": "This is one small glass. Its step scatters from glass to glass by 0.6 to 1.2 V, depending on the layer, so only the mean of many is a prediction. A state's shares are as the DFT code divides it among the atoms, and another division would give other shares.", "zero_of_the_shifts": "The blank only adds HfO₂ to HfO₂, which should shift nothing, yet its vacuum step lies 0.41 ± 0.05 V from that of the stack with no layer, for an unknown cause. So the zero of these shifts is unsure by about that much, and those from the blank were mostly more negative than the measured ones.", "threshold_shift_of_all_cells_V": {"mean": -0.475, "standard_error": 0.065, "cells": 122, "mean_from_the_stack_with_no_layer": -0.058}, "r2SCAN": {"vacuum_step_hafnia_less_silica_eV": -1.2, "slab_gap_eV": 1.677, "highest_filled_state_shares": {"O": 0.91, "Si": 0.0, "Hf": 0.01, "Ce": 0.06, "Al": 0.02}, "lowest_empty_state_shares": {"O": 0.04, "Si": 0.0, "Hf": 0.0, "Ce": 0.96, "Al": 0.0}, "threshold_shift_V": -0.556, "largest_force_left_eV_per_angstrom": 3.451, "dopants": {"Al": {"effective_coordination_number": 3.94, "oxygen_bond_angstrom": 1.756, "share_of_its_oxygens_on_Si": 0.42, "share_of_its_oxygens_on_Hf": 0.16}, "Ce": {"effective_coordination_number": 5.53, "oxygen_bond_angstrom": 2.267, "share_of_its_oxygens_on_Si": 0.17, "share_of_its_oxygens_on_Hf": 0.59}}, "Si_O_Si_bridges": 43, "oxygens_on_one_Si": 10, "O_O_bonds": 0}, "structure_from_the_learned_potentials": {"cell_angstrom": [10.5, 10.5, 30.0], "elements": "O O O O O O O O O Si O O Si Si O Si Si Si O O O O O O O Si O O O O O Si O O O O O O O O O O Si Si Si O Si O O O Si O O O Si Si O O Si Si Si O Si O Si Si O O Si O Si Si O Hf O O Hf Hf Hf O O Hf Hf O O O O Hf O O O O Hf Hf Hf Hf Hf O O O O Hf Hf O O O Hf O Hf O O O Hf Hf O O Hf O O Hf O Hf O O O Hf Hf O O O O O O Hf O O O O O O O O O O O O Ce Ce O O Ce Ce Ce O O Ce O O O Al O O O O Al Al O O O O Al Al Al O O O O", "tags": "011011101101010001010010001001110010000111001101111111010001000001001111211122121221111211221111112221122222122211212222221212211111221222121111111111111111111111111111111111111", "positions_angstrom": [[2.528, 2.356, 7.664], [1.686, 9.102, 12.926], [0.395, 10.371, 10.339], [9.384, 2.866, 5.391], [0.89, 2.15, 16.706], [1.844, 3.65, 14.697], [0.857, 1.417, 12.552], [5.701, 1.542, 8.049], [5.124, 1.789, 10.553], [1.513, 7.364, 9.816], [9.777, 0.232, 5.661], [1.101, 5.933, 10.586], [1.121, 2.605, 8.438], [0.305, 1.334, 11.015], [4.651, 5.591, 5.121], [5.046, 5.304, 8.276], [5.757, 1.38, 6.436], [9.81, 9.379, 9.677], [10.267, 6.33, 7.477], [9.226, 1.57, 11.119], [6.161, 8.542, 7.779], [0.676, 4.146, 8.281], [4.222, 8.164, 12.562], [8.3, 8.687, 6.109], [2.06, 7.514, 8.262], [2.782, 2.344, 6.045], [3.556, 0.046, 11.706], [6.246, 7.569, 5.336], [6.214, 5.723, 7.244], [7.354, 7.118, 9.792], [0.021, 7.951, 9.689], [10.054, 5.49, 10.963], [2.756, 3.814, 5.357], [6.211, 10.37, 5.962], [7.472, 2.849, 9.931], [10.495, 1.789, 7.596], [9.468, 9.701, 8.115], [2.093, 6.323, 5.952], [4.251, 1.66, 5.823], [2.554, 8.243, 10.629], [1.15, 2.273, 10.008], [5.237, 1.553, 13.212], [6.706, 8.83, 6.282], [8.045, 3.649, 5.978], [2.968, 9.044, 11.975], [3.187, 2.665, 12.171], [3.29, 5.213, 5.94], [5.676, 8.86, 10.505], [6.704, 4.589, 17.328], [4.867, 6.656, 9.174], [4.291, 1.52, 11.918], [5.386, 4.007, 9.132], [6.984, 7.54, 12.394], [9.72, 4.012, 11.538], [1.117, 7.121, 6.991], [8.412, 2.96, 11.283], [1.428, 1.684, 5.396], [7.371, 4.934, 5.149], [9.78, 4.975, 8.243], [1.74, 3.523, 16.3], [6.162, 5.963, 5.638], [6.855, 2.518, 6.001], [9.676, 9.382, 6.545], [8.59, 4.231, 7.417], [10.389, 1.69, 5.965], [5.986, 7.841, 9.251], [3.717, 4.89, 7.47], [0.492, 8.458, 6.299], [5.692, 8.691, 12.151], [9.165, 5.372, 9.624], [5.951, 2.512, 9.391], [8.118, 7.604, 11.136], [3.524, 9.086, 24.879], [5.352, 2.559, 16.86], [10.464, 2.82, 20.99], [3.471, 0.259, 21.192], [1.775, 2.686, 24.448], [1.775, 7.935, 24.446], [10.49, 4.285, 19.548], [7.027, 6.646, 24.815], [3.18, 9.113, 17.305], [3.524, 5.271, 23.348], [5.275, 7.934, 24.447], [6.993, 1.426, 17.216], [8.799, 5.559, 19.237], [1.051, 4.785, 17.019], [7.056, 5.52, 21.192], [0.028, 0.021, 23.348], [10.476, 8.063, 21.023], [7.535, 3.128, 12.584], [0.023, 3.836, 24.872], [5.274, 9.401, 23.059], [1.786, 1.674, 20.714], [5.291, 1.629, 20.696], [5.255, 6.915, 20.795], [10.422, 9.495, 19.426], [7.121, 4.313, 19.382], [8.906, 3.361, 15.945], [0.026, 6.647, 24.815], [3.526, 1.396, 24.821], [1.776, 4.15, 23.057], [7.002, 9.488, 19.366], [3.512, 9.47, 19.483], [8.777, 9.405, 23.055], [1.777, 1.424, 22.867], [8.778, 6.676, 22.861], [8.775, 2.684, 24.441], [0.026, 9.088, 24.873], [8.757, 1.672, 20.693], [7.022, 3.835, 24.868], [5.272, 1.422, 22.861], [7.026, 1.395, 24.812], [8.741, 6.941, 20.746], [1.715, 6.993, 20.83], [5.275, 6.673, 22.863], [8.734, 0.354, 19.144], [5.273, 2.685, 24.442], [8.774, 4.153, 23.054], [8.78, 1.425, 22.859], [0.024, 5.27, 23.346], [1.778, 6.672, 22.863], [7.025, 0.018, 23.346], [0.056, 0.289, 21.093], [3.525, 3.838, 24.874], [6.19, 3.314, 15.143], [7.024, 5.27, 23.346], [3.525, 0.02, 23.352], [0.001, 5.508, 21.219], [4.562, 0.854, 16.25], [5.173, 8.174, 19.122], [3.496, 8.075, 20.98], [3.576, 2.761, 20.85], [1.778, 9.399, 23.055], [8.776, 7.937, 24.443], [7.042, 0.286, 21.158], [3.525, 6.645, 24.818], [0.025, 1.396, 24.818], [5.272, 4.151, 23.052], [1.925, 0.392, 19.08], [7.026, 9.086, 24.872], [7.029, 2.811, 20.81], [1.655, 3.123, 19.234], [1.591, 5.74, 19.259], [6.971, 8.073, 20.901], [2.408, 0.936, 14.46], [3.719, 6.122, 17.256], [1.74, 6.978, 17.181], [6.34, 10.073, 15.399], [8.378, 8.624, 14.996], [5.212, 0.207, 19.271], [2.293, 0.4, 16.631], [3.468, 4.327, 19.209], [5.672, 6.988, 17.159], [3.277, 3.2, 16.946], [5.336, 2.961, 18.926], [9.065, 1.567, 16.776], [8.594, 9.127, 10.758], [7.661, 1.054, 14.714], [5.78, 7.841, 15.154], [9.934, 8.938, 15.744], [1.672, 8.307, 19.206], [10.433, 9.657, 17.36], [5.445, 5.614, 19.262], [3.512, 5.559, 21.168], [1.101, 0.022, 13.674], [6.696, 2.252, 13.791], [7.588, 5.871, 14.966], [6.254, 9.743, 13.18], [0.542, 7.578, 15.704], [9.269, 6.665, 11.782], [2.164, 2.442, 13.519], [7.506, 4.387, 15.751], [7.335, 7.398, 14.314], [8.878, 3.03, 18.977], [0.02, 10.395, 14.981], [8.772, 8.32, 19.203], [6.78, 8.972, 17.366]]}, "structure_after_r2SCAN": {"cell_angstrom": [10.5, 10.5, 30.0], "elements": "O O O O O O O O O Si O O Si Si O Si Si Si O O O O O O O Si O O O O O Si O O O O O O O O O O Si Si Si O Si O O O Si O O O Si Si O O Si Si Si O Si O Si Si O O Si O Si Si O Hf O O Hf Hf Hf O O Hf Hf O O O O Hf O O O O Hf Hf Hf Hf Hf O O O O Hf Hf O O O Hf O Hf O O O Hf Hf O O Hf O O Hf O Hf O O O Hf Hf O O O O O O Hf O O O O O O O O O O O O Ce Ce O O Ce Ce Ce O O Ce O O O Al O O O O Al Al O O O O Al Al Al O O O O", "tags": "011011101101010001010010001001110010000111001101111111010001000001001111211122121221111211221111112221122222122211212222221212211111221222121111111111111111111111111111111111111", "positions_angstrom": [[2.528, 2.356, 7.664], [1.778, 9.127, 12.911], [0.331, 10.387, 10.336], [9.384, 2.866, 5.391], [0.363, 2.75, 16.254], [1.711, 3.927, 14.296], [0.824, 1.408, 12.492], [5.701, 1.542, 8.049], [5.265, 1.758, 10.596], [1.518, 7.376, 9.811], [9.777, 0.232, 5.661], [1.121, 5.948, 10.595], [1.121, 2.605, 8.438], [0.207, 1.346, 10.989], [4.651, 5.591, 5.121], [5.046, 5.304, 8.276], [5.757, 1.38, 6.436], [9.786, 9.363, 9.671], [10.267, 6.33, 7.477], [9.14, 1.606, 11.165], [6.161, 8.542, 7.779], [0.676, 4.146, 8.281], [4.246, 8.076, 12.42], [8.3, 8.687, 6.109], [2.06, 7.514, 8.262], [2.782, 2.344, 6.045], [3.707, 0.022, 11.758], [6.246, 7.569, 5.336], [6.214, 5.723, 7.244], [7.341, 7.114, 9.785], [0.024, 7.954, 9.696], [10.067, 5.509, 10.968], [2.756, 3.814, 5.357], [6.211, 10.37, 5.962], [7.506, 2.909, 9.85], [10.495, 1.789, 7.596], [9.468, 9.701, 8.115], [2.093, 6.323, 5.952], [4.251, 1.66, 5.823], [2.555, 8.311, 10.569], [1.094, 2.276, 10.008], [5.313, 1.598, 13.261], [6.706, 8.83, 6.282], [8.045, 3.649, 5.978], [3.024, 9.034, 11.93], [3.249, 2.656, 12.078], [3.29, 5.213, 5.94], [5.666, 8.951, 10.408], [5.983, 5.125, 17.258], [4.865, 6.658, 9.178], [4.374, 1.531, 11.929], [5.349, 3.999, 9.145], [6.939, 7.583, 12.32], [9.734, 4.021, 11.532], [1.117, 7.121, 6.991], [8.372, 3.036, 11.248], [1.428, 1.684, 5.396], [7.371, 4.934, 5.149], [9.78, 4.975, 8.243], [1.356, 4.032, 15.888], [6.162, 5.963, 5.638], [6.855, 2.518, 6.001], [9.676, 9.382, 6.545], [8.59, 4.231, 7.417], [10.389, 1.69, 5.965], [5.988, 7.838, 9.232], [3.717, 4.89, 7.47], [0.492, 8.458, 6.299], [5.676, 8.716, 12.022], [9.182, 5.386, 9.627], [5.976, 2.527, 9.38], [8.096, 7.586, 11.144], [2.738, 9.702, 24.81], [4.818, 3.224, 16.782], [9.71, 3.429, 21.012], [2.708, 0.874, 21.133], [0.989, 3.301, 24.379], [0.99, 8.55, 24.377], [9.703, 4.879, 19.597], [6.241, 7.261, 24.746], [2.521, 9.705, 17.266], [2.738, 5.886, 23.279], [4.49, 8.549, 24.378], [6.366, 2.052, 17.171], [8.014, 6.14, 19.22], [0.811, 5.428, 16.43], [6.261, 6.129, 21.135], [-0.757, 0.636, 23.279], [9.725, 8.672, 20.941], [7.411, 3.335, 12.468], [-0.763, 4.452, 24.803], [4.488, 10.016, 22.99], [1.015, 2.27, 20.628], [4.512, 2.24, 20.635], [4.474, 7.493, 20.72], [9.665, 10.125, 19.351], [6.323, 4.919, 19.376], [8.337, 4.219, 15.991], [-0.76, 7.262, 24.746], [2.741, 2.012, 24.752], [0.99, 4.765, 22.988], [6.26, 10.124, 19.363], [2.771, 10.054, 19.446], [7.992, 10.02, 22.986], [0.992, 2.039, 22.798], [7.993, 7.291, 22.792], [7.989, 3.299, 24.372], [-0.76, 9.703, 24.804], [7.984, 2.276, 20.678], [6.237, 4.45, 24.799], [4.486, 2.037, 22.792], [6.241, 2.01, 24.743], [7.978, 7.577, 20.686], [0.948, 7.57, 20.717], [4.489, 7.288, 22.794], [7.952, 0.951, 19.167], [4.488, 3.3, 24.373], [7.989, 4.768, 22.984], [7.995, 2.04, 22.79], [-0.761, 5.885, 23.277], [0.992, 7.287, 22.794], [6.24, 0.634, 23.277], [-0.693, 0.89, 21.009], [2.74, 4.453, 24.805], [5.774, 3.85, 14.976], [6.239, 5.885, 23.277], [2.74, 0.635, 23.283], [-0.742, 6.141, 21.177], [4.072, 1.457, 16.242], [4.432, 8.762, 19.072], [2.718, 8.671, 20.927], [2.783, 3.378, 20.699], [0.992, 10.014, 22.986], [7.991, 8.552, 24.374], [6.246, 0.906, 21.123], [2.739, 7.26, 24.749], [-0.76, 2.011, 24.749], [4.487, 4.767, 22.983], [1.215, 0.994, 19.019], [6.24, 9.701, 24.803], [6.258, 3.423, 20.783], [0.795, 3.696, 19.073], [0.759, 6.287, 19.076], [6.216, 8.678, 20.857], [2.316, 1.158, 14.383], [3.178, 6.756, 17.182], [1.169, 7.519, 17.042], [5.799, 10.768, 15.511], [7.82, 9.331, 15.182], [4.453, 0.81, 19.224], [1.739, 0.993, 16.602], [2.685, 4.892, 19.039], [5.137, 7.573, 17.102], [2.752, 3.725, 16.8], [4.614, 3.556, 18.849], [8.489, 2.355, 16.839], [8.574, 9.11, 10.748], [7.498, 1.644, 14.889], [5.104, 8.612, 15.283], [9.355, 9.558, 15.909], [0.914, 8.906, 19.105], [9.65, 10.692, 17.283], [4.67, 6.175, 19.213], [2.695, 6.16, 21.03], [1.191, 0.049, 13.637], [6.572, 2.719, 13.835], [6.757, 6.704, 15.1], [6.192, 9.549, 13.302], [-0.589, 7.983, 16.314], [9.272, 6.676, 11.776], [2.079, 2.56, 13.322], [6.886, 5.116, 15.698], [6.716, 8.266, 14.292], [8.143, 3.615, 18.971], [0.186, 10.237, 14.977], [8.032, 8.937, 19.122], [6.095, 9.684, 17.38]]}, "run_times": ["melt and quench of 2 cells with the learned potential PET-MAD, 64 runs (177 atoms): 2,208 to 4,843 s each on 4 vCPUs (AMD EPYC, Intel Xeon).", "r²SCAN relaxation, 127 runs (177 atoms): 506 to 12,526 s each on 16 vCPUs (AMD EPYC, Intel Xeon).", "HSE06 single point, 4 runs (177 atoms): 598 to 713 s each on 16 vCPUs (AMD EPYC).", "r²SCAN relaxation, with no result as it passed its time limit: 21,604 s on 16 vCPUs (AMD EPYC)."]}